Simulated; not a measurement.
{"formula": "Tl2BaCr2O8", "space_group": "R-3m", "property": "band gap under pressure", "method": {"name": "r²SCAN, from cells of slightly less and more volume with the shape and atoms relaxed, at 0 K", "program": "dft", "known_error": "In our tests of r²SCAN on nine mostly stiff crystals without moments, the gap's dE/d ln V was on average 1.0 eV from the measured one and its dE/dP 7 meV per GPa, though a soft crystal's error per GPa can be many times that."}, "notes": ["The slopes leave out spin–orbit coupling, which can change them.", "The remaining notes are on the crystal's structure and ground state.", "In a chromate or an alkali metal's vanadate, the gap in r²SCAN can be too wide, as four were by 15 to 23% in our tests."], "structure": {"cell": {"a": 5.758, "c": 22.205}, "sites": [["Tl", "6c", 0, 0, 0.2007], ["Ba", "3a", 0, 0, 0], ["Cr", "6c", 0, 0, 0.403], ["O", "6c", 0, 0, 0.3293], ["O", "18h", 0.1556, 0.8444, 0.5724]], "relaxed_in": "r²SCAN", "starting_structure": "a calculated one from the Materials Cloud three-dimensional crystals database, as copied in the data set Massive Atomic Diversity"}, "values": {"gap_slope_with_pressure_meV_per_GPa": -138, "gap_slope_with_log_volume_eV": 5.96, "least_direct_gap_slope_with_log_volume_eV": 5.71, "hydrostatic_bulk_modulus_GPa": 43.1}, "ground_state": {"method": "r²SCAN", "program": "dft", "energy_above_hull_meV_per_atom": 0, "band_gap_eV": 2.73, "band_gap_with_spin_orbit_eV": 2.7, "magnetic_order": "none"}, "notes_on_the_results": {"notes": ["With 2% less and more volume (steps of 0.02 in ln V), and the shape and atoms relaxed, the pressure changes by +0.92 and −0.80 GPa, which is a bulk modulus of 43.1 GPa. Each 1% of volume changes a by 0.33% and c by 0.33%.", "The r²SCAN gap changes by −122 meV when squeezed and by +116 meV when stretched, so dE/d ln V is 5.96 eV and dE/dP is −138.2 meV per GPa.", "The least direct gap changes by −117 meV when squeezed and by +112 meV when stretched, so its dE/d ln V is 5.71 eV and its dE/dP is −132.5 meV per GPa."]}, "run_times": {"this_property": ["r²SCAN relaxation in a fixed cell, 5 runs (13 atoms, 196 k-points): from 8 s (4 steps) to 14 s (6 steps) on 16 vCPUs, summing to 51 s.", "r²SCAN single point with band energies, 3 runs (13 atoms, 49 k-points, bands at 29 k-points): 10 to 14 s each on 4 vCPUs, summing to 35 s.", "Together these used 16 vCPU-minutes."]}}